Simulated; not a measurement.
{"series": "the passivants of one O vacancy (at O86, a vacancy of O) in a stack of amorphous HfO₂ on amorphous InGaZn₄O₇, by the passivant", "what_changes": "the passivant", "about": "These values are gathered from the members' own records, and the series may have further members that aren't given here. A pair of members is compared in the methods that have both. The methods disagree on it if two put it in opposite orders, each by more than any stated margin, and it's otherwise too close to tell if one is within that margin. Signs are counted likewise. A percentage is null where the mean size is within the margin. Agreement between methods doesn't show that they're right.", "quantities": [{"quantity": "the binding energy against the free atoms or radicals, in eV, with the Fermi level at mid-gap in amorphous InGaZn₄O₇", "methods_and_checks": ["Plane-wave PAW DFT, with waves that fade out about a cutoff of 510 eV and end at 561, the one k-point (¼, ¼, ¼) and 0.01 eV of Gaussian smearing. The meta-GGA r²SCAN and the screened hybrid HSE06 each relaxed all the atoms, at a fixed lattice. The learned potential PET-MAD proposed the forms. Each defect is in its lowest held charge, and a group such as OH is whole unless a note says otherwise. A layer's band edges are calculated apart, in the same functional on a k-mesh, and lined up by the potential at its inner atoms. They are the bulk material's, and lack a thin layer's confinement, though a monolayer's are those of the lone sheet. A crystal's have r²SCAN's shift from spin–orbit coupling, which nothing else has, and a glass's lie in the tails of its bands. Against 10 measured activation energies of H₂'s reaction with dangling bonds and of the H's loss, with zero-point terms, HSE06 was 0.35 eV off on average (16% of their size). That missed our marks, but beat predicting no change between like cases. The others' mean misses were: HISS 0.36 eV (17%), r²SCAN 0.39 eV (18%). At the Si and Ge of a channel, its barriers counted from H₂ in the gas were on average 0.33 eV too low (21%), and its energies to free an H atom 0.48 eV too high (18%). Some of the measured barriers count from H₂ dissolved in the oxide, which could move that first error by 0.1 eV (6%) either way. Those are all in Si, SiGe, SiC or SiO₂, and no other material's, passivant's or step's energy was checked. r²SCAN's anharmonic X–H stretches were on average 2.6% from 12 measured ones, some of them on free surfaces. That failed our check, as it did no better between like cases than predicting no change. Against 10 measured levels of dangling bonds at Si and SiC under SiO₂, HSE06 was 0.58 eV off on average (28% of the gap). That failed our check, as it did no better between like cases than predicting no change. On Si its +1/0 levels were on average 0.31 eV too low (28%), and its 0/−1 levels 0.13 eV too high (12%). On SiC those of a C adatom over a second-layer C, which may not be the measured centre, were 2.01 eV too high (62%). Against 46 measured levels of main-group defects in bulk crystals, placed in the middle of such stacks' channels, HSE06 gave a value for 43, and was 0.13 eV off on average (7% of the gap). That missed our marks, but beat predicting no change between like cases. Against 24 measured levels of transition metals placed likewise, HSE06 was 0.18 eV off on average (13% of the gap). That passed our check. Against 9 measured levels in insulators, which are less surely assigned, HSE06 gave a value for 7, and was 0.54 eV off on average (8% of the insulator's calculated gap), mostly too low. That missed our marks, but beat predicting no change between like cases. Against 36 measured valence offsets at insulators, HSE06 was 0.73 eV off on average (36% of their size), mostly too low. That missed our marks, but beat predicting no change between like cases. HSE06's isotropic hyperfine couplings were a median of 22% from 9 measured ones. That missed our marks, but beat predicting no change between like cases."], "members": [{"member": "2 F", "note": "At mid-gap HSE06 has the charge +2 when bare, and 0 with the passivant. Bare: In HSE06's charge +2 the atoms that have moved or rebonded reach nearly or right across the cell, so that form may need its own periodic images. Bare: In charge +1 the atoms ended in different forms in HSE06 and r²SCAN, so part of their difference is one of structure. With the passivant: In r²SCAN charge 0 lies 0.14 eV lower, by its relaxation alone, once the defect has moved to a site nearby, which isn't counted here.", "HSE06": 5.47, "HISS": 5.67, "r²SCAN": 6.89}, {"member": "2 H", "note": "At mid-gap HSE06 has the charge +2 when bare, and +4 with the passivant. Bare: In HSE06's charge +2 the atoms that have moved or rebonded reach nearly or right across the cell, so that form may need its own periodic images. In HSE06's charge +4 the passivant has left the vacancy's neighbours, and bonds only to O76 and O100. That charge's energies and levels are those of the open vacancy with the passivant beside it. Bare: In charge +1 the atoms ended in different forms in HSE06 and r²SCAN, so part of their difference is one of structure. With the passivant: In HSE06 these atoms have left their sites in the clean stack, by up to 1.9 Å: in charge +4, Zn49. The energies and levels of such a charge include that rearrangement. With the passivant: In charge +2 the atoms ended in different forms in HSE06 and r²SCAN, so part of their difference is one of structure.", "HSE06": 6.8, "HISS": 7.04, "r²SCAN": 6.31}, {"member": "F", "note": "At mid-gap HSE06 has the charge +2 when bare, and +1 with the passivant. Bare: In HSE06's charge +2 the atoms that have moved or rebonded reach nearly or right across the cell, so that form may need its own periodic images. Bare: In charge +1 the atoms ended in different forms in HSE06 and r²SCAN, so part of their difference is one of structure.", "HSE06": 3.05, "HISS": 3.18, "r²SCAN": 3.72}, {"member": "H", "note": "At mid-gap HSE06 has the charge +2 when bare, and +3 with the passivant. Bare: In HSE06's charge +2 the atoms that have moved or rebonded reach nearly or right across the cell, so that form may need its own periodic images. In HSE06's charge +3 the passivant has left the vacancy's neighbours, and bonds only to O118. That charge's energies and levels are those of the open vacancy with the passivant beside it. Bare: In charge +1 the atoms ended in different forms in HSE06 and r²SCAN, so part of their difference is one of structure. With the passivant: In HSE06 these atoms have left their sites in the clean stack, by up to 1.8 Å: in charge +3, Zn39. The energies and levels of such a charge include that rearrangement. With the passivant: In charge +3 the atoms ended in different forms in HSE06 and r²SCAN, so part of their difference is one of structure. With the passivant: In HSE06's charge +3 the stack has rebonded well beyond the defect, and an atom over 5 Å away has moved by over 1 Å. Its energy and levels include that rearrangement.", "HSE06": 3.52, "HISS": 3.69, "r²SCAN": 3.22}, {"member": "N", "note": "At mid-gap HSE06 has the charge +2 when bare, and +5 with the passivant. Bare: In HSE06's charge +2 the atoms that have moved or rebonded reach nearly or right across the cell, so that form may need its own periodic images. In HSE06's charge +5 the passivant has left the vacancy's neighbours, and bonds only to O100 and O102. The vacancy has itself moved or spread, so that charge's energies and levels include a rearrangement, which the bare defect's may lack. In HSE06's charge +4 the passivant has left the vacancy's neighbours, and bonds only to O100 and O102. The vacancy has itself moved or spread, so that charge's energies and levels include a rearrangement, which the bare defect's may lack. In HSE06's charge +2 and +1 the passivated vacancy has moved or spread, by the test that the bare one has. Such a charge's energies and levels include that rearrangement. Bare: In charge +1 the atoms ended in different forms in HSE06 and r²SCAN, so part of their difference is one of structure. With the passivant: In HSE06 these atoms have left their sites in the clean stack, by up to 2.4 Å: in charge +5 and +4, Zn23, Zn45, Zn49, Zn61, O100 and O143; in charge +3, N264, Zn49 and O100; in charge +2 and +1, N264 and O100. The energies and levels of such a charge include that rearrangement. With the passivant: In charge +5 and +1 the atoms ended in different forms in HSE06 and r²SCAN, so part of their difference is one of structure. With the passivant: In HSE06's charge +5 and +4 the stack has rebonded well beyond the defect, and an atom over 5 Å away has moved by over 1 Å. Its energy and levels include that rearrangement. With the passivant: In HSE06 the far atoms' potential fits the model of charge +5 and +4 poorly, so its correction is less sure."}]}, {"quantity": "the energy that passivation takes up, in eV, with atoms exchanged with their elements and the Fermi level at mid-gap in amorphous InGaZn₄O₇", "methods_and_checks": ["Plane-wave PAW DFT, with waves that fade out about a cutoff of 510 eV and end at 561, the one k-point (¼, ¼, ¼) and 0.01 eV of Gaussian smearing. The meta-GGA r²SCAN and the screened hybrid HSE06 each relaxed all the atoms, at a fixed lattice. The learned potential PET-MAD proposed the forms. Each defect is in its lowest held charge, and a group such as OH is whole unless a note says otherwise. A layer's band edges are calculated apart, in the same functional on a k-mesh, and lined up by the potential at its inner atoms. They are the bulk material's, and lack a thin layer's confinement, though a monolayer's are those of the lone sheet. A crystal's have r²SCAN's shift from spin–orbit coupling, which nothing else has, and a glass's lie in the tails of its bands. Against 10 measured activation energies of H₂'s reaction with dangling bonds and of the H's loss, with zero-point terms, HSE06 was 0.35 eV off on average (16% of their size). That missed our marks, but beat predicting no change between like cases. The others' mean misses were: HISS 0.36 eV (17%), r²SCAN 0.39 eV (18%). At the Si and Ge of a channel, its barriers counted from H₂ in the gas were on average 0.33 eV too low (21%), and its energies to free an H atom 0.48 eV too high (18%). Some of the measured barriers count from H₂ dissolved in the oxide, which could move that first error by 0.1 eV (6%) either way. Those are all in Si, SiGe, SiC or SiO₂, and no other material's, passivant's or step's energy was checked. r²SCAN's anharmonic X–H stretches were on average 2.6% from 12 measured ones, some of them on free surfaces. That failed our check, as it did no better between like cases than predicting no change. Against 10 measured levels of dangling bonds at Si and SiC under SiO₂, HSE06 was 0.58 eV off on average (28% of the gap). That failed our check, as it did no better between like cases than predicting no change. On Si its +1/0 levels were on average 0.31 eV too low (28%), and its 0/−1 levels 0.13 eV too high (12%). On SiC those of a C adatom over a second-layer C, which may not be the measured centre, were 2.01 eV too high (62%). Against 46 measured levels of main-group defects in bulk crystals, placed in the middle of such stacks' channels, HSE06 gave a value for 43, and was 0.13 eV off on average (7% of the gap). That missed our marks, but beat predicting no change between like cases. Against 24 measured levels of transition metals placed likewise, HSE06 was 0.18 eV off on average (13% of the gap). That passed our check. Against 9 measured levels in insulators, which are less surely assigned, HSE06 gave a value for 7, and was 0.54 eV off on average (8% of the insulator's calculated gap), mostly too low. That missed our marks, but beat predicting no change between like cases. Against 36 measured valence offsets at insulators, HSE06 was 0.73 eV off on average (36% of their size), mostly too low. That missed our marks, but beat predicting no change between like cases. HSE06's isotropic hyperfine couplings were a median of 22% from 9 measured ones. That missed our marks, but beat predicting no change between like cases."], "members": [{"member": "2 F", "note": "At mid-gap HSE06 has the charge +2 when bare, and 0 with the passivant. Bare: In HSE06's charge +2 the atoms that have moved or rebonded reach nearly or right across the cell, so that form may need its own periodic images. Bare: In charge +1 the atoms ended in different forms in HSE06 and r²SCAN, so part of their difference is one of structure. With the passivant: In r²SCAN charge 0 lies 0.14 eV lower, by its relaxation alone, once the defect has moved to a site nearby, which isn't counted here.", "HSE06": -3.91, "HISS": -4.37, "r²SCAN": -5.18}, {"member": "2 H", "note": "At mid-gap HSE06 has the charge +2 when bare, and +4 with the passivant. Bare: In HSE06's charge +2 the atoms that have moved or rebonded reach nearly or right across the cell, so that form may need its own periodic images. In HSE06's charge +4 the passivant has left the vacancy's neighbours, and bonds only to O76 and O100. That charge's energies and levels are those of the open vacancy with the passivant beside it. Bare: In charge +1 the atoms ended in different forms in HSE06 and r²SCAN, so part of their difference is one of structure. With the passivant: In HSE06 these atoms have left their sites in the clean stack, by up to 1.9 Å: in charge +4, Zn49. The energies and levels of such a charge include that rearrangement. With the passivant: In charge +2 the atoms ended in different forms in HSE06 and r²SCAN, so part of their difference is one of structure.", "HISS": -2.52}, {"member": "F", "note": "At mid-gap HSE06 has the charge +2 when bare, and +1 with the passivant. Bare: In HSE06's charge +2 the atoms that have moved or rebonded reach nearly or right across the cell, so that form may need its own periodic images. Bare: In charge +1 the atoms ended in different forms in HSE06 and r²SCAN, so part of their difference is one of structure.", "HISS": -2.53, "r²SCAN": -2.87}, {"member": "H", "note": "At mid-gap HSE06 has the charge +2 when bare, and +3 with the passivant. Bare: In HSE06's charge +2 the atoms that have moved or rebonded reach nearly or right across the cell, so that form may need its own periodic images. In HSE06's charge +3 the passivant has left the vacancy's neighbours, and bonds only to O118. That charge's energies and levels are those of the open vacancy with the passivant beside it. Bare: In charge +1 the atoms ended in different forms in HSE06 and r²SCAN, so part of their difference is one of structure. With the passivant: In HSE06 these atoms have left their sites in the clean stack, by up to 1.8 Å: in charge +3, Zn39. The energies and levels of such a charge include that rearrangement. With the passivant: In charge +3 the atoms ended in different forms in HSE06 and r²SCAN, so part of their difference is one of structure. With the passivant: In HSE06's charge +3 the stack has rebonded well beyond the defect, and an atom over 5 Å away has moved by over 1 Å. Its energy and levels include that rearrangement.", "HSE06": -1.25, "HISS": -1.42, "r²SCAN": -0.89}, {"member": "N", "note": "At mid-gap HSE06 has the charge +2 when bare, and +5 with the passivant. Bare: In HSE06's charge +2 the atoms that have moved or rebonded reach nearly or right across the cell, so that form may need its own periodic images. In HSE06's charge +5 the passivant has left the vacancy's neighbours, and bonds only to O100 and O102. The vacancy has itself moved or spread, so that charge's energies and levels include a rearrangement, which the bare defect's may lack. In HSE06's charge +4 the passivant has left the vacancy's neighbours, and bonds only to O100 and O102. The vacancy has itself moved or spread, so that charge's energies and levels include a rearrangement, which the bare defect's may lack. In HSE06's charge +2 and +1 the passivated vacancy has moved or spread, by the test that the bare one has. Such a charge's energies and levels include that rearrangement. Bare: In charge +1 the atoms ended in different forms in HSE06 and r²SCAN, so part of their difference is one of structure. With the passivant: In HSE06 these atoms have left their sites in the clean stack, by up to 2.4 Å: in charge +5 and +4, Zn23, Zn45, Zn49, Zn61, O100 and O143; in charge +3, N264, Zn49 and O100; in charge +2 and +1, N264 and O100. The energies and levels of such a charge include that rearrangement. With the passivant: In charge +5 and +1 the atoms ended in different forms in HSE06 and r²SCAN, so part of their difference is one of structure. With the passivant: In HSE06's charge +5 and +4 the stack has rebonded well beyond the defect, and an atom over 5 Å away has moved by over 1 Å. Its energy and levels include that rearrangement. With the passivant: In HSE06 the far atoms' potential fits the model of charge +5 and +4 poorly, so its correction is less sure."}]}]}